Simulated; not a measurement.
{"formula": "NbSb3(PO4)6", "space_group": "R3", "property": "Raman spectrum", "method": {"name": "harmonic modes at Γ, from force constants, Born charges and Raman tensors by perturbation theory in r²SCAN, with Placzek's formula for a powder's areas at 532 nm and 300 K, off resonance", "program": "The DFT code, with our own scripts for the modes, their symmetries and their areas", "known_error": "In our tests on 40 insulators, half of 110 measured Raman lines were met within 1.4%, and nine in ten within 7%; the line of largest area was the one that is measured strongest in 8 of 10 crystals (whose spectra we took from memory), and no efficiency was set against a measured one."}, "notes": ["Strongest means of largest area. Widths aren't calculated, and a narrow line may stand taller.", "Only a few kinds of bond are examined in naming a mode's motion, so it may also stretch others.", "Polar modes are given at their transverse frequencies, with only the Raman area that is scattered within about 15 cm⁻¹ of those. Their longitudinal and oblique waves scatter at other frequencies, and are left out of the lines, the total and the shares.", "Stability away from Γ wasn't calculated.", "The values leave out spin–orbit coupling.", "The remaining notes are on the crystal's structure and ground state.", "The gap in r²SCAN is typically 20 to 30% too narrow, by our tests."], "caution": "Some of these results are doubtful; see the notes after them.", "values": {"lines_allowed_by_symmetry": 66, "strongest_line_cm-1": 1241, "strongest_line_percent_of_area": 37, "strongest_line_efficiency_1e-9_per_cm_per_sr": 920, "total_efficiency_1e-9_per_cm_per_sr": 2500, "lines": [{"frequency_cm-1": 78, "symmetry": "E", "area_percent_of_strongest": 6, "kinetic_energy_and_motion": "O 84%; turns PO₄ groups"}, {"frequency_cm-1": 85, "symmetry": "E", "area_percent_of_strongest": 1, "kinetic_energy_and_motion": "O 75%, Sb 16%; turns PO₄ groups"}, {"frequency_cm-1": 103, "symmetry": "A", "area_percent_of_strongest": 2, "kinetic_energy_and_motion": "Sb 59%, O 38%"}, {"frequency_cm-1": 111, "symmetry": "E", "area_percent_of_strongest": 2, "kinetic_energy_and_motion": "Sb 55%, O 38%"}, {"frequency_cm-1": 117, "symmetry": "A", "area_percent_of_strongest": 7, "kinetic_energy_and_motion": "O 75%, P 16%"}, {"frequency_cm-1": 132, "symmetry": "E", "area_percent_of_strongest": 2, "kinetic_energy_and_motion": "O 75%, P 17%; shifts PO₄ groups"}, {"frequency_cm-1": 143, "symmetry": "A", "area_percent_of_strongest": "<1", "kinetic_energy_and_motion": "O 37%, Sb 25%, P 20%"}, {"frequency_cm-1": 149, "symmetry": "E", "area_percent_of_strongest": 2, "kinetic_energy_and_motion": "O 71%"}, {"frequency_cm-1": 156, "symmetry": "A", "area_percent_of_strongest": 6, "kinetic_energy_and_motion": "O 75%, P 17%; shifts PO₄ groups"}, {"frequency_cm-1": 156, "symmetry": "E", "area_percent_of_strongest": "<1", "kinetic_energy_and_motion": "O 51%, Sb 31%"}, {"frequency_cm-1": 172, "symmetry": "A", "area_percent_of_strongest": 3, "kinetic_energy_and_motion": "O 71%, Sb 16%"}, {"frequency_cm-1": 178, "symmetry": "A", "area_percent_of_strongest": 1, "kinetic_energy_and_motion": "O 75%, Sb 20%; turns PO₄ groups"}, {"frequency_cm-1": 181, "symmetry": "E", "area_percent_of_strongest": "<1", "kinetic_energy_and_motion": "O 63%, Sb 19%"}, {"frequency_cm-1": 187, "symmetry": "A", "area_percent_of_strongest": 2, "kinetic_energy_and_motion": "O 72%, P 17%"}, {"frequency_cm-1": 208, "symmetry": "E", "area_percent_of_strongest": 1, "kinetic_energy_and_motion": "O 62%, Sb 25%"}, {"frequency_cm-1": 213, "symmetry": "E", "area_percent_of_strongest": 1, "kinetic_energy_and_motion": "O 75%"}, {"frequency_cm-1": 215, "symmetry": "A", "area_percent_of_strongest": 3, "kinetic_energy_and_motion": "O 89%; turns PO₄ groups"}, {"frequency_cm-1": 224, "symmetry": "A", "area_percent_of_strongest": "<1", "kinetic_energy_and_motion": "O 84%; turns PO₄ groups"}, {"frequency_cm-1": 237, "symmetry": "A", "area_percent_of_strongest": "<1", "kinetic_energy_and_motion": "O 51%, Sb 41%"}, {"frequency_cm-1": 251, "symmetry": "E", "area_percent_of_strongest": 2, "kinetic_energy_and_motion": "O 66%, Nb 15%"}, {"frequency_cm-1": 262, "symmetry": "E", "area_percent_of_strongest": 2, "kinetic_energy_and_motion": "O 64%, Sb 23%"}, {"frequency_cm-1": 272, "symmetry": "A", "area_percent_of_strongest": 1, "kinetic_energy_and_motion": "O 63%, Nb 32%"}, {"frequency_cm-1": 286, "symmetry": "E", "area_percent_of_strongest": 3, "kinetic_energy_and_motion": "O 86%"}, {"frequency_cm-1": 286, "symmetry": "A", "area_percent_of_strongest": 8, "kinetic_energy_and_motion": "O 82%"}, {"frequency_cm-1": 309, "symmetry": "A", "area_percent_of_strongest": 12, "kinetic_energy_and_motion": "O 72%"}, {"frequency_cm-1": 317, "symmetry": "E", "area_percent_of_strongest": 1, "kinetic_energy_and_motion": "O 79%"}, {"frequency_cm-1": 344, "symmetry": "E", "area_percent_of_strongest": 3, "kinetic_energy_and_motion": "O 77%"}, {"frequency_cm-1": 352, "symmetry": "A", "area_percent_of_strongest": 17, "kinetic_energy_and_motion": "O 82%, P 15%"}, {"frequency_cm-1": 369, "symmetry": "E", "area_percent_of_strongest": 1, "kinetic_energy_and_motion": "O 81%"}, {"frequency_cm-1": 381, "symmetry": "A", "area_percent_of_strongest": "<1", "kinetic_energy_and_motion": "O 84%"}, {"frequency_cm-1": 388, "symmetry": "E", "area_percent_of_strongest": 1, "kinetic_energy_and_motion": "O 92%; bends PO₄ groups"}, {"frequency_cm-1": 406, "symmetry": "E", "area_percent_of_strongest": "<1", "kinetic_energy_and_motion": "O 89%; bends PO₄ groups"}, {"frequency_cm-1": 428, "symmetry": "A", "area_percent_of_strongest": "<1", "kinetic_energy_and_motion": "O 94%; bends PO₄ groups"}, {"frequency_cm-1": 429, "symmetry": "E", "area_percent_of_strongest": "<1", "kinetic_energy_and_motion": "O 94%; bends PO₄ groups"}, {"frequency_cm-1": 432, "symmetry": "A", "area_percent_of_strongest": 1, "kinetic_energy_and_motion": "O 97%; bends PO₄ groups"}, {"frequency_cm-1": 434, "symmetry": "A", "area_percent_of_strongest": "<1", "kinetic_energy_and_motion": "O 88%; bends PO₄ groups"}, {"frequency_cm-1": 445, "symmetry": "E", "area_percent_of_strongest": 6, "kinetic_energy_and_motion": "O 92%; bends PO₄ groups"}, {"frequency_cm-1": 452, "symmetry": "A", "area_percent_of_strongest": 1, "kinetic_energy_and_motion": "O 80%; bends PO₄ groups"}, {"frequency_cm-1": 533, "symmetry": "E", "area_percent_of_strongest": "<1", "kinetic_energy_and_motion": "O 58%, P 40%; bends PO₄ groups"}, {"frequency_cm-1": 535, "symmetry": "A", "area_percent_of_strongest": "<1", "kinetic_energy_and_motion": "O 56%, P 40%; bends PO₄ groups"}, {"frequency_cm-1": 556, "symmetry": "E", "area_percent_of_strongest": "<1", "kinetic_energy_and_motion": "O 61%, P 37%; bends PO₄ groups"}, {"frequency_cm-1": 560, "symmetry": "A", "area_percent_of_strongest": 9, "kinetic_energy_and_motion": "O 70%, P 29%; bends PO₄ groups"}, {"frequency_cm-1": 569, "symmetry": "E", "area_percent_of_strongest": "<1", "kinetic_energy_and_motion": "O 62%, P 33%; bends PO₄ groups"}, {"frequency_cm-1": 576, "symmetry": "A", "area_percent_of_strongest": "<1", "kinetic_energy_and_motion": "O 68%, P 30%; bends PO₄ groups"}, {"frequency_cm-1": 592, "symmetry": "E", "area_percent_of_strongest": "<1", "kinetic_energy_and_motion": "O 67%, P 27%; bends PO₄ groups"}, {"frequency_cm-1": 593, "symmetry": "A", "area_percent_of_strongest": 4, "kinetic_energy_and_motion": "O 55%, P 37%; bends PO₄ groups"}, {"frequency_cm-1": 612, "symmetry": "A", "area_percent_of_strongest": 1, "kinetic_energy_and_motion": "O 60%, P 40%; bends PO₄ groups"}, {"frequency_cm-1": 623, "symmetry": "E", "area_percent_of_strongest": 1, "kinetic_energy_and_motion": "O 62%, P 35%; bends PO₄ groups"}, {"frequency_cm-1": 649, "symmetry": "E", "area_percent_of_strongest": "<1", "kinetic_energy_and_motion": "O 60%, P 31%; bends PO₄ groups"}, {"frequency_cm-1": 659, "symmetry": "A", "area_percent_of_strongest": 1, "kinetic_energy_and_motion": "O 60%, P 30%; bends PO₄ groups"}, {"frequency_cm-1": 924, "symmetry": "E", "area_percent_of_strongest": "<1", "kinetic_energy_and_motion": "O 66%, P 34%; stretches P–O antisymmetrically"}, {"frequency_cm-1": 935, "symmetry": "E", "area_percent_of_strongest": 2, "kinetic_energy_and_motion": "O 66%, P 34%; stretches P–O antisymmetrically"}, {"frequency_cm-1": 949, "symmetry": "A", "area_percent_of_strongest": "<1", "kinetic_energy_and_motion": "O 65%, P 35%; stretches P–O antisymmetrically"}, {"frequency_cm-1": 969, "symmetry": "E", "area_percent_of_strongest": 3, "kinetic_energy_and_motion": "O 70%, P 30%; stretches P–O antisymmetrically"}, {"frequency_cm-1": 978, "symmetry": "A", "area_percent_of_strongest": "<1", "kinetic_energy_and_motion": "O 70%, P 30%; stretches P–O antisymmetrically"}, {"frequency_cm-1": 995, "symmetry": "E", "area_percent_of_strongest": "<1", "kinetic_energy_and_motion": "O 69%, P 31%; stretches P–O antisymmetrically"}, {"frequency_cm-1": 1027, "symmetry": "E", "area_percent_of_strongest": "<1", "kinetic_energy_and_motion": "O 94%; stretches P–O"}, {"frequency_cm-1": 1039, "symmetry": "A", "area_percent_of_strongest": "<1", "kinetic_energy_and_motion": "O 94%; stretches P–O"}, {"frequency_cm-1": 1046, "symmetry": "E", "area_percent_of_strongest": "<1", "kinetic_energy_and_motion": "O 94%; stretches P–O"}, {"frequency_cm-1": 1062, "symmetry": "A", "area_percent_of_strongest": "<1", "kinetic_energy_and_motion": "O 92%; stretches P–O"}, {"frequency_cm-1": 1108, "symmetry": "E", "area_percent_of_strongest": 2, "kinetic_energy_and_motion": "O 61%, P 38%; stretches P–O antisymmetrically"}, {"frequency_cm-1": 1121, "symmetry": "A", "area_percent_of_strongest": "<1", "kinetic_energy_and_motion": "O 62%, P 38%; stretches P–O antisymmetrically"}, {"frequency_cm-1": 1156, "symmetry": "A", "area_percent_of_strongest": 1, "kinetic_energy_and_motion": "O 68%, P 32%; stretches P–O antisymmetrically"}, {"frequency_cm-1": 1162, "symmetry": "E", "area_percent_of_strongest": 8, "kinetic_energy_and_motion": "O 60%, P 40%; stretches P–O antisymmetrically"}, {"frequency_cm-1": 1186, "symmetry": "A", "area_percent_of_strongest": 23, "kinetic_energy_and_motion": "O 72%, P 28%; stretches P–O antisymmetrically"}, {"frequency_cm-1": 1241, "symmetry": "A", "area_percent_of_strongest": 100, "kinetic_energy_and_motion": "O 61%, P 39%; stretches P–O antisymmetrically"}], "optical_modes_by_where_symmetry_allows_them": {"Raman and infrared": "33A + 33E"}, "mean_electronic_permittivity": 3.2}, "structure": {"cell": {"a": 8.567, "c": 22.251}, "sites": [["Nb", "3a", 0, 0, -0.0004], ["Sb", "3a", 0, 0, 0.2147], ["Sb", "3a", 0, 0, 0.4988], ["Sb", "3a", 0, 0, 0.7181], ["P", "9b", 0.0528, 0.6769, 0.2777], ["P", "9b", 0.0801, 0.3839, 0.7778], ["O", "9b", 0.0029, 0.1783, 0.7737], ["O", "9b", 0.0306, 0.8177, 0.9551], ["O", "9b", 0.0657, 0.8452, 0.5613], ["O", "9b", 0.0824, 0.8686, 0.2663], ["O", "9b", 0.1583, 0.7005, 0.3369], ["O", "9b", 0.1628, 0.3944, 0.1184], ["O", "9b", 0.1883, 0.4648, 0.7198], ["O", "9b", 0.2131, 0.4462, 0.8322]], "relaxed_in": "r²SCAN", "starting_structure": "a calculated one from the Alexandria database"}, "ground_state": {"method": "r²SCAN", "program": "dft", "energy_above_hull_meV_per_atom": 2, "magnetic_order": "none"}, "notes_on_the_results": {"notes": ["In the vibration at 1241 cm⁻¹, with the largest move of an atom taken as 0.1 Å, the first-order changes of length include −0.07 to +0.16 Å for P–O (1.49 to 1.56 Å long, and changing most at 1.49), +0.02 to +0.03 Å for Nb–O (1.95 to 1.97 Å long) and −0.08 to +0.03 Å for Sb–O (1.96 to 2.29 Å long, and changing most at 2.29).", "For the three strongest lines, the sites with at least 15% of the kinetic energy are: O6 (32%), P2 (26%) and O3 (17%) in the A line at 1241 cm⁻¹; O7 (36%), P2 (18%) and O2 (17%) in the A line at 1186 cm⁻¹; O2 (34%) and O5 (18%) in the A line at 352 cm⁻¹. An element's sites are numbered in the structure's order.", "With a least direct gap of only 1.87 eV in r²SCAN, the Raman strengths are rough, and in our test a gap of 1.2 eV gave ZnO the wrong strongest line. They grow fast as a gap narrows, so any error in the gap shows in them, and a laser of 2.33 eV that is near the real gap, or above it, gives other strengths, by resonance."]}, "run_times": {"this_property": ["r²SCAN DFPT Γ-point phonons, permittivity and Born charges with their ground state (34 atoms, 50 k-points, further k-points of its own for the field's response): 5.5 min on 16 vCPUs (Intel Xeon).", "r²SCAN DFPT Raman tensors and χ⁽²⁾ with their ground state (34 atoms, 3×3×3 k-mesh, further k-points of its own for the field's response): 5.8 min on 16 vCPUs (Intel Xeon).", "Together these used 3.0 vCPU-hours."]}}